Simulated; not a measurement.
{"material": "amorphous Hf₀.₇Al₀.₃O₁.₃₅N₀.₃₄ on Si", "family": "amorphous insulators on silicon, germanium and other cubic channels", "design": {"channel": "Si", "host": "Hf", "guest": "Al", "share": 0.3, "nitrogen": 0.2}, "what": "one periodic stack of amorphous Hf₀.₇Al₀.₃O₁.₃₅N₀.₃₄ and Si(001), with two interfaces", "formula": "Al13Hf30N17O70Si88", "method": "A stack is periodic, with two abrupt interfaces on Si(001), and has no native oxide, interlayer, hydrogen or fixed charge. The insulator has just enough extra anions to take the electrons of the faces' cut bonds. The insulator was melted and quenched between the faces by the learned potential PET-MAD, with every mass set to 25 u, under restraints that keep the channel whole, its back bonds free of anions, the anions apart and the film unpolarised. Then r²SCAN relaxed it for up to about eight steps at one k-point, with the channel's inner planes held, and lined up the two sides by the potentials at their atoms. The insulator's edges are medians over 6 cells of the glass alone, which PET-MAD quenched and r²SCAN relaxed. They are from PBE0 with 1/ε∞ of exact exchange, in one snapshot of PET-MAD's zero-point and 300 K vibrations. The channel's edges are HSE06's at r²SCAN's lattice, with the valence edge raised as spin–orbit coupling raises r²SCAN's. The code is our DFT code, but for the channel's lattice and spin–orbit shift and the glass's ε∞, which are VASP's.", "check_against_measurements": {"summary": "This method failed its check, against internal photoemission from one group on 12 channels and photoemission from seven groups on silicon. Between channels, a change in the insulator's conduction edge over the channel's valence edge was 0.68 eV off (root mean square), where 0.5 was allowed and predicting no change gives 0.70. A change of insulator was 0.69 eV off for electrons, against 0.64, and 0.87 for holes, against 0.92. Without silica, both were about twice as far off as predicting no change. Against internal photoemission, the conduction edges of insulators other than silica lay 0.5 eV too low on silicon, on average, and 0.5 eV too high on germanium. Barriers for holes were 0.7 eV too high on average, and Al₂O₃'s and HfO₂'s on silicon 0.9 to 2.3 eV too high. Nine of the alloy channels weren't compared, SiGe among them. The channel's gap, which the barrier for electrons subtracts, is unchecked, as are the density, the permittivity and the bonds.", "properties": {}}, "caveats": ["The potential feels no long-range field, and it sets where the ions near the interface end up, and so the interface's dipole. Melting eight pairs again in r²SCAN moved their mean barriers by up to 0.7 eV, and the standard errors leave that out.", "A stack has a gap if r²SCAN gives it over 0.3 eV at its one k-point. The others are averaged in, and the mean is unsound if they are the majority.", "By our own rule, a cell is partly crystallised if its cations' strongest Bragg peak is over half a perfect crystal's. Glassy ones have 0.15 to 0.4 of it, and some lie between.", "The hybrid's gaps of these glasses can miss those of real films by about 2 eV either way. Silica's is 9.9 eV against a measured 8.9 (Afanas'ev and Stesmans, 2000)."], "against_photoemission": "This very pair wasn't compared. In the check's Al₂Hf₂O₇ on Si, the insulator's conduction edge over the channel's valence edge is 0.76 eV below one group's measured value, and the barrier for holes is 1.77 eV above one group's measured value. Nitrogen moves the valence edge, and this design may miss by another amount.", "this_stack": {"electron_barrier_ev": 1.074, "hole_barrier_ev": 2.71, "r2scan_gap_at_one_k_point_ev": 1.213}, "mean_of_all_stacks": {"electron_barrier_ev": 1.181, "hole_barrier_ev": 2.602, "percent_with_a_gap": 80.0}, "partly_crystallised": false, "strongest_bragg_peak_of_the_cations": 0.144, "mean_atom_of_the_channel_faces": {"bonds_to_insulator_anions": 2.0, "bonds_to_insulator_cations": 0.062, "bonds_along_the_face": 0.0, "share_with_under_four_bonds": 0.0}, "largest_force_left_ev_angstrom": 0.061, "quench_ps": 13.8, "structure_from_learned_potential": {"lattice_angstrom": [[10.88, 0.0, 0.0], [0.0, 10.88, 0.0], [0.0, 0.0, 29.712]], "sites_fractional": [["Si", 0.9829, 0.9727, 0.4629], ["Si", 0.278, 0.2613, 0.464], ["Si", 0.975, 0.4803, 0.4593], ["Si", 0.2549, 0.7732, 0.4601], ["Si", 0.4668, 0.9766, 0.4628], ["Si", 0.7633, 0.2719, 0.4575], ["Si", 0.4884, 0.4687, 0.4608], ["Si", 0.779, 0.7702, 0.4533], ["Si", 0.1279, 0.3707, 0.4185], ["Si", 0.3746, 0.1219, 0.4138], ["Si", 0.1233, 0.8793, 0.4115], ["Si", 0.3728, 0.6214, 0.4193], ["Si", 0.6258, 0.3746, 0.4096], ["Si", 0.8725, 0.1189, 0.4168], ["Si", 0.6257, 0.8831, 0.4155], ["Si", 0.8788, 0.6221, 0.4097], ["Si", 0.0017, 0.2461, 0.37], ["Si", 0.2491, 0.0028, 0.3662], ["Si", 0.0028, 0.7503, 0.3656], ["Si", 0.2494, 0.4991, 0.3698], ["Si", 0.4994, 0.2464, 0.3665], ["Si", 0.7482, 0.0029, 0.3673], ["Si", 0.5, 0.7479, 0.3703], ["Si", 0.7489, 0.5014, 0.3649], ["Si", 0.125, 0.125, 0.3204], ["Si", 0.375, 0.375, 0.3204], ["Si", 0.125, 0.625, 0.3204], ["Si", 0.375, 0.875, 0.3204], ["Si", 0.625, 0.125, 0.3204], ["Si", 0.875, 0.375, 0.3204], ["Si", 0.625, 0.625, 0.3204], ["Si", 0.875, 0.875, 0.3204], ["Si", 0.0, 0.0, 0.2746], ["Si", 0.25, 0.25, 0.2746], ["Si", 0.0, 0.5, 0.2746], ["Si", 0.25, 0.75, 0.2746], ["Si", 0.5, 0.0, 0.2746], ["Si", 0.75, 0.25, 0.2746], ["Si", 0.5, 0.5, 0.2746], ["Si", 0.75, 0.75, 0.2746], ["Si", 0.125, 0.375, 0.2289], ["Si", 0.375, 0.125, 0.2289], ["Si", 0.125, 0.875, 0.2289], ["Si", 0.375, 0.625, 0.2289], ["Si", 0.625, 0.375, 0.2289], ["Si", 0.875, 0.125, 0.2289], ["Si", 0.625, 0.875, 0.2289], ["Si", 0.875, 0.625, 0.2289], ["Si", 0.0, 0.25, 0.1831], ["Si", 0.25, 0.0, 0.1831], ["Si", 0.0, 0.75, 0.1831], ["Si", 0.25, 0.5, 0.1831], ["Si", 0.5, 0.25, 0.1831], ["Si", 0.75, 0.0, 0.1831], ["Si", 0.5, 0.75, 0.1831], ["Si", 0.75, 0.5, 0.1831], ["Si", 0.125, 0.125, 0.1373], ["Si", 0.375, 0.375, 0.1373], ["Si", 0.125, 0.625, 0.1373], ["Si", 0.375, 0.875, 0.1373], ["Si", 0.625, 0.125, 0.1373], ["Si", 0.875, 0.375, 0.1373], ["Si", 0.625, 0.625, 0.1373], ["Si", 0.875, 0.875, 0.1373], ["Si", 0.9988, 0.0036, 0.0927], ["Si", 0.2499, 0.2517, 0.0874], ["Si", 0.001, 0.5049, 0.0901], ["Si", 0.2539, 0.7438, 0.092], ["Si", 0.4983, 0.0036, 0.0891], ["Si", 0.7489, 0.2488, 0.0911], ["Si", 0.5037, 0.4965, 0.0897], ["Si", 0.7468, 0.7493, 0.0903], ["Si", 0.1309, 0.391, 0.0421], ["Si", 0.373, 0.1209, 0.0379], ["Si", 0.1252, 0.8736, 0.0509], ["Si", 0.3836, 0.6261, 0.0441], ["Si", 0.628, 0.3685, 0.0417], ["Si", 0.8782, 0.1298, 0.0459], ["Si", 0.6226, 0.8758, 0.0441], ["Si", 0.8723, 0.6263, 0.0429], ["Si", 0.997, 0.2669, 0.0013], ["Si", 0.2686, 0.9537, 0.0002], ["Si", 0.98, 0.7822, 0.0032], ["Si", 0.2739, 0.504, 0.9918], ["Si", 0.4781, 0.2727, 0.9929], ["Si", 0.7636, 0.9902, 0.0013], ["Si", 0.4903, 0.7616, 0.9957], ["Si", 0.7813, 0.4683, 0.998], ["O", 0.7456, 0.9802, 0.5479], ["Al", 0.424, 0.9265, 0.6515], ["Hf", 0.4781, 0.1089, 0.7811], ["O", 0.6864, 0.7687, 0.7521], ["O", 0.9622, 0.0271, 0.9076], ["O", 0.167, 0.1955, 0.7034], ["O", 0.7026, 0.7024, 0.4925], ["O", 0.8809, 0.8914, 0.9848], ["O", 0.3665, 0.8679, 0.4724], ["O", 0.4971, 0.5323, 0.8792], ["O", 0.5643, 0.4942, 0.5078], ["O", 0.0113, 0.5437, 0.8951], ["O", 0.7207, 0.0263, 0.7597], ["O", 0.908, 0.3928, 0.6291], ["N", 0.6467, 0.3386, 0.688], ["O", 0.0983, 0.8515, 0.6434], ["N", 0.379, 0.3897, 0.9793], ["O", 0.875, 0.3694, 0.471], ["Al", 0.9714, 0.7042, 0.905], ["O", 0.3842, 0.3645, 0.4763], ["Hf", 0.526, 0.231, 0.6532], ["O", 0.4748, 0.0572, 0.6219], ["O", 0.1744, 0.753, 0.5058], ["O", 0.8617, 0.805, 0.808], ["Hf", 0.6979, 0.6169, 0.55], ["O", 0.7787, 0.451, 0.5545], ["Al", 0.737, 0.8533, 0.5807], ["Hf", 0.6711, 0.6512, 0.9012], ["Al", 0.0131, 0.8582, 0.822], ["O", 0.2499, 0.3648, 0.8768], ["O", 0.0367, 0.0278, 0.5102], ["N", 0.2252, 0.0679, 0.5958], ["Hf", 0.2216, 0.8962, 0.747], ["Hf", 0.7303, 0.9189, 0.6999], ["Al", 0.2608, 0.3721, 0.8094], ["O", 0.6031, 0.7525, 0.5859], ["Hf", 0.6012, 0.4625, 0.7352], ["Hf", 0.6162, 0.3499, 0.5539], ["O", 0.7486, 0.2606, 0.8778], ["N", 0.2595, 0.5669, 0.9351], ["N", 0.8521, 0.7247, 0.5727], ["Hf", 0.6339, 0.1272, 0.8987], ["O", 0.3394, 0.7796, 0.8741], ["N", 0.891, 0.8288, 0.7084], ["O", 0.4547, 0.2766, 0.5794], ["Hf", 0.7331, 0.2061, 0.733], ["O", 0.2931, 0.0284, 0.7868], ["O", 0.8994, 0.8467, 0.4772], ["Hf", 0.6775, 0.8951, 0.8132], ["O", 0.198, 0.1021, 0.8794], ["O", 0.677, 0.2357, 0.6042], ["O", 0.594, 0.7527, 0.8471], ["N", 0.8907, 0.3652, 0.9767], ["Hf", 0.9621, 0.412, 0.5644], ["O", 0.505, 0.1435, 0.7155], ["Al", 0.2438, 0.3344, 0.7022], ["O", 0.1394, 0.4327, 0.6711], ["O", 0.7343, 0.5134, 0.9474], ["Hf", 0.8699, 0.6925, 0.7507], ["O", 0.139, 0.2512, 0.7976], ["Hf", 0.0271, 0.1629, 0.7519], ["Hf", 0.8473, 0.2112, 0.6342], ["Al", 0.1073, 0.0818, 0.9257], ["O", 0.9258, 0.2381, 0.56], ["O", 0.1839, 0.9589, 0.9528], ["O", 0.3663, 0.2388, 0.8139], ["Hf", 0.0927, 0.1473, 0.5571], ["O", 0.2183, 0.6961, 0.6993], ["O", 0.0951, 0.7779, 0.7782], ["Hf", 0.4848, 0.6443, 0.6262], ["O", 0.5639, 0.7067, 0.9525], ["O", 0.5083, 0.5911, 0.7781], ["N", 0.2435, 0.5478, 0.826], ["O", 0.0825, 0.6561, 0.6026], ["Hf", 0.1885, 0.609, 0.7588], ["O", 0.8797, 0.6036, 0.6782], ["Hf", 0.5041, 0.7495, 0.7391], ["O", 0.3593, 0.7937, 0.6252], ["Hf", 0.2386, 0.7768, 0.9267], ["O", 0.0188, 0.0239, 0.8116], ["O", 0.5572, 0.0591, 0.8422], ["O", 0.0833, 0.1927, 0.9664], ["Hf", 0.0251, 0.701, 0.5401], ["O", 0.5137, 0.246, 0.9349], ["O", 0.5138, 0.9161, 0.7747], ["Al", 0.2135, 0.7152, 0.6382], ["O", 0.0746, 0.7941, 0.8729], ["Al", 0.1704, 0.5113, 0.8833], ["O", 0.3535, 0.3312, 0.6578], ["O", 0.245, 0.1933, 0.5136], ["Al", 0.6527, 0.0799, 0.5223], ["N", 0.3595, 0.8374, 0.9779], ["O", 0.0522, 0.7324, 0.9574], ["O", 0.303, 0.9565, 0.69], ["Hf", 0.8776, 0.4092, 0.9087], ["O", 0.7842, 0.8798, 0.6354], ["N", 0.6104, 0.3089, 0.78], ["Hf", 0.7555, 0.3725, 0.8143], ["O", 0.0148, 0.5512, 0.7491], ["O", 0.3355, 0.7492, 0.7729], ["Al", 0.243, 0.4207, 0.6213], ["Al", 0.2342, 0.1383, 0.8265], ["O", 0.9838, 0.2873, 0.8799], ["O", 0.1423, 0.3502, 0.5816], ["Hf", 0.9616, 0.4414, 0.6915], ["Hf", 0.4128, 0.6531, 0.8351], ["O", 0.992, 0.0989, 0.6235], ["O", 0.7698, 0.5077, 0.8627], ["O", 0.0775, 0.9965, 0.7251], ["N", 0.6828, 0.2331, 0.5044], ["N", 0.0072, 0.5371, 0.5121], ["Hf", 0.9295, 0.7586, 0.644], ["O", 0.7394, 0.0959, 0.6745], ["O", 0.5249, 0.6062, 0.6905], ["N", 0.8635, 0.2318, 0.7911], ["O", 0.2701, 0.4252, 0.7502], ["N", 0.4943, 0.0363, 0.5151], ["Hf", 0.1403, 0.0324, 0.6562], ["Hf", 0.9133, 0.1392, 0.8513], ["Hf", 0.3997, 0.4058, 0.9119], ["O", 0.5739, 0.5145, 0.5936], ["N", 0.7105, 0.0266, 0.9486], ["O", 0.766, 0.5069, 0.7608], ["O", 0.3102, 0.5694, 0.6195], ["N", 0.9106, 0.2576, 0.7043], ["Hf", 0.3832, 0.1163, 0.5628], ["Al", 0.8301, 0.9309, 0.9174], ["O", 0.7728, 0.0037, 0.8617], ["O", 0.548, 0.8557, 0.6815], ["N", 0.8178, 0.7639, 0.9068]]}, "structure_after_r2scan": {"lattice_angstrom": [[10.88, 0.0, 0.0], [0.0, 10.88, 0.0], [0.0, 0.0, 29.712]], "sites_fractional": [["Si", 0.9835, 0.9708, 0.4617], ["Si", 0.2793, 0.2627, 0.4631], ["Si", 0.9732, 0.4812, 0.459], ["Si", 0.2562, 0.7726, 0.4586], ["Si", 0.4658, 0.9771, 0.4621], ["Si", 0.761, 0.2728, 0.4571], ["Si", 0.4897, 0.4684, 0.4601], ["Si", 0.7784, 0.77, 0.453], ["Si", 0.1273, 0.3716, 0.4187], ["Si", 0.3737, 0.1216, 0.4132], ["Si", 0.124, 0.8788, 0.4108], ["Si", 0.3742, 0.6211, 0.4192], ["Si", 0.6247, 0.3739, 0.409], ["Si", 0.8715, 0.1186, 0.4172], ["Si", 0.6264, 0.8846, 0.4155], ["Si", 0.878, 0.623, 0.4094], ["Si", 0.0014, 0.2462, 0.3699], ["Si", 0.2489, 0.0026, 0.3655], ["Si", 0.0024, 0.7504, 0.3652], ["Si", 0.2502, 0.4988, 0.3696], ["Si", 0.4987, 0.246, 0.3659], ["Si", 0.7488, 0.003, 0.3669], ["Si", 0.5004, 0.7481, 0.37], ["Si", 0.7487, 0.5011, 0.3647], ["Si", 0.125, 0.125, 0.3204], ["Si", 0.375, 0.375, 0.3204], ["Si", 0.125, 0.625, 0.3204], ["Si", 0.375, 0.875, 0.3204], ["Si", 0.625, 0.125, 0.3204], ["Si", 0.875, 0.375, 0.3204], ["Si", 0.625, 0.625, 0.3204], ["Si", 0.875, 0.875, 0.3204], ["Si", 0.0, 0.0, 0.2746], ["Si", 0.25, 0.25, 0.2746], ["Si", 0.0, 0.5, 0.2746], ["Si", 0.25, 0.75, 0.2746], ["Si", 0.5, 0.0, 0.2746], ["Si", 0.75, 0.25, 0.2746], ["Si", 0.5, 0.5, 0.2746], ["Si", 0.75, 0.75, 0.2746], ["Si", 0.125, 0.375, 0.2289], ["Si", 0.375, 0.125, 0.2289], ["Si", 0.125, 0.875, 0.2289], ["Si", 0.375, 0.625, 0.2289], ["Si", 0.625, 0.375, 0.2289], ["Si", 0.875, 0.125, 0.2289], ["Si", 0.625, 0.875, 0.2289], ["Si", 0.875, 0.625, 0.2289], ["Si", 0.0, 0.25, 0.1831], ["Si", 0.25, 0.0, 0.1831], ["Si", 0.0, 0.75, 0.1831], ["Si", 0.25, 0.5, 0.1831], ["Si", 0.5, 0.25, 0.1831], ["Si", 0.75, 0.0, 0.1831], ["Si", 0.5, 0.75, 0.1831], ["Si", 0.75, 0.5, 0.1831], ["Si", 0.125, 0.125, 0.1373], ["Si", 0.375, 0.375, 0.1373], ["Si", 0.125, 0.625, 0.1373], ["Si", 0.375, 0.875, 0.1373], ["Si", 0.625, 0.125, 0.1373], ["Si", 0.875, 0.375, 0.1373], ["Si", 0.625, 0.625, 0.1373], ["Si", 0.875, 0.875, 0.1373], ["Si", 0.9979, 0.0042, 0.0925], ["Si", 0.2507, 0.251, 0.0877], ["Si", 0.0012, 0.5044, 0.0906], ["Si", 0.253, 0.7451, 0.0918], ["Si", 0.4985, 0.0028, 0.0895], ["Si", 0.7489, 0.2488, 0.0911], ["Si", 0.5023, 0.4961, 0.0898], ["Si", 0.7465, 0.7498, 0.0906], ["Si", 0.1307, 0.3896, 0.0428], ["Si", 0.374, 0.1199, 0.0379], ["Si", 0.1249, 0.8758, 0.0501], ["Si", 0.3814, 0.625, 0.0441], ["Si", 0.6269, 0.3687, 0.0419], ["Si", 0.877, 0.1298, 0.0453], ["Si", 0.6212, 0.8751, 0.0442], ["Si", 0.8721, 0.6262, 0.0437], ["Si", 0.9947, 0.2696, 0.002], ["Si", 0.2702, 0.9539, 0.9995], ["Si", 0.978, 0.7829, 0.0039], ["Si", 0.2723, 0.5002, 0.9925], ["Si", 0.4785, 0.2717, 0.993], ["Si", 0.7609, 0.99, 0.0012], ["Si", 0.4895, 0.7597, 0.9962], ["Si", 0.7795, 0.4697, 0.999], ["O", 0.7437, 0.9795, 0.5469], ["Al", 0.4194, 0.9224, 0.6512], ["Hf", 0.4595, 0.0837, 0.7823], ["O", 0.6875, 0.76, 0.7508], ["O", 0.9537, 0.0284, 0.9115], ["O", 0.159, 0.1888, 0.7017], ["O", 0.701, 0.7045, 0.4925], ["O", 0.8768, 0.8896, 0.9857], ["O", 0.367, 0.8674, 0.4722], ["O", 0.4912, 0.5292, 0.8798], ["O", 0.567, 0.4933, 0.5071], ["O", 0.0088, 0.5459, 0.8967], ["O", 0.7189, 0.0128, 0.7596], ["O", 0.9091, 0.3841, 0.6307], ["N", 0.6421, 0.3333, 0.6898], ["O", 0.0947, 0.851, 0.6413], ["N", 0.3778, 0.3868, 0.9802], ["O", 0.8689, 0.3745, 0.4687], ["Al", 0.9686, 0.7053, 0.9051], ["O", 0.386, 0.3645, 0.4759], ["Hf", 0.5249, 0.2269, 0.6542], ["O", 0.4723, 0.0532, 0.6225], ["O", 0.1744, 0.749, 0.5039], ["O", 0.8593, 0.8037, 0.8077], ["Hf", 0.694, 0.6168, 0.5497], ["O", 0.7771, 0.4527, 0.5577], ["Al", 0.7344, 0.8529, 0.5798], ["Hf", 0.6685, 0.6504, 0.9013], ["Al", 0.0122, 0.8505, 0.8213], ["O", 0.248, 0.3587, 0.8773], ["O", 0.0396, 0.0247, 0.5088], ["N", 0.2234, 0.0688, 0.5946], ["Hf", 0.2065, 0.8754, 0.7403], ["Hf", 0.7248, 0.911, 0.699], ["Al", 0.2533, 0.3573, 0.8114], ["O", 0.6009, 0.7521, 0.5862], ["Hf", 0.6094, 0.4614, 0.7369], ["Hf", 0.6169, 0.3501, 0.5548], ["O", 0.7515, 0.2615, 0.8805], ["N", 0.2562, 0.5616, 0.9358], ["N", 0.8499, 0.7244, 0.5722], ["Hf", 0.6372, 0.1268, 0.8972], ["O", 0.3347, 0.7729, 0.8751], ["N", 0.8886, 0.8258, 0.7069], ["O", 0.457, 0.2734, 0.581], ["Hf", 0.7215, 0.1958, 0.7368], ["O", 0.2803, 0.0049, 0.7856], ["O", 0.9008, 0.8443, 0.477], ["Hf", 0.6809, 0.8911, 0.8139], ["O", 0.1467, 0.1153, 0.8743], ["O", 0.6767, 0.2352, 0.6056], ["O", 0.5901, 0.7493, 0.847], ["N", 0.889, 0.3684, 0.9778], ["Hf", 0.9631, 0.4138, 0.5659], ["O", 0.5056, 0.1394, 0.7202], ["Al", 0.2406, 0.3249, 0.7032], ["O", 0.1374, 0.4292, 0.6742], ["O", 0.7313, 0.5159, 0.9486], ["Hf", 0.8771, 0.6913, 0.7504], ["O", 0.1278, 0.2414, 0.7947], ["Hf", 0.0176, 0.1507, 0.7495], ["Hf", 0.8418, 0.2063, 0.6375], ["Al", 0.0991, 0.0805, 0.9282], ["O", 0.9336, 0.2454, 0.5528], ["O", 0.1923, 0.9649, 0.9504], ["O", 0.3497, 0.2164, 0.8144], ["Hf", 0.0929, 0.149, 0.5544], ["O", 0.2101, 0.7023, 0.6995], ["O", 0.0814, 0.7629, 0.7764], ["Hf", 0.4822, 0.6442, 0.6267], ["O", 0.5606, 0.7073, 0.9521], ["O", 0.5083, 0.5853, 0.7789], ["N", 0.2385, 0.5403, 0.8262], ["O", 0.0796, 0.6538, 0.6012], ["Hf", 0.1908, 0.5929, 0.759], ["O", 0.8852, 0.6012, 0.6777], ["Hf", 0.5036, 0.7404, 0.7397], ["O", 0.3544, 0.7921, 0.6239], ["Hf", 0.2372, 0.7699, 0.9283], ["O", 0.0267, 0.0136, 0.8094], ["O", 0.557, 0.0554, 0.8409], ["O", 0.0799, 0.2006, 0.9649], ["Hf", 0.0235, 0.7018, 0.5382], ["O", 0.5134, 0.2446, 0.9351], ["O", 0.5104, 0.9023, 0.7759], ["Al", 0.2095, 0.7136, 0.6372], ["O", 0.0728, 0.7925, 0.8724], ["Al", 0.1655, 0.5052, 0.8837], ["O", 0.3505, 0.3254, 0.6591], ["O", 0.2458, 0.1955, 0.5129], ["Al", 0.6527, 0.0804, 0.5209], ["N", 0.3576, 0.8345, 0.9784], ["O", 0.0495, 0.7366, 0.9573], ["O", 0.2972, 0.9557, 0.6883], ["Hf", 0.8716, 0.412, 0.9097], ["O", 0.7805, 0.8784, 0.6347], ["N", 0.6223, 0.3181, 0.7829], ["Hf", 0.7719, 0.3688, 0.8151], ["O", 0.018, 0.5407, 0.7498], ["O", 0.3298, 0.7379, 0.7722], ["Al", 0.2402, 0.4194, 0.6239], ["Al", 0.2116, 0.1172, 0.822], ["O", 0.9765, 0.3103, 0.8711], ["O", 0.1423, 0.353, 0.5832], ["Hf", 0.9557, 0.4363, 0.6934], ["Hf", 0.4102, 0.6498, 0.8354], ["O", 0.9873, 0.1021, 0.6209], ["O", 0.766, 0.5084, 0.8634], ["O", 0.0694, 0.9869, 0.7219], ["N", 0.6811, 0.2355, 0.5045], ["N", 0.0038, 0.5368, 0.5122], ["Hf", 0.9269, 0.7563, 0.6423], ["O", 0.7296, 0.0908, 0.6757], ["O", 0.5243, 0.6013, 0.6904], ["N", 0.8607, 0.2127, 0.792], ["O", 0.2696, 0.4112, 0.7521], ["N", 0.4927, 0.0397, 0.514], ["Hf", 0.1359, 0.0336, 0.6536], ["Hf", 0.9355, 0.1386, 0.8525], ["Hf", 0.3971, 0.4022, 0.9125], ["O", 0.5671, 0.5152, 0.593], ["N", 0.706, 0.0259, 0.9484], ["O", 0.7802, 0.5018, 0.7588], ["O", 0.3063, 0.568, 0.6226], ["N", 0.9005, 0.2507, 0.7054], ["Hf", 0.3838, 0.1153, 0.5631], ["Al", 0.8234, 0.9306, 0.9168], ["O", 0.7753, 0.0045, 0.8611], ["O", 0.5409, 0.8488, 0.6815], ["N", 0.8141, 0.764, 0.9059]]}, "definitions": "The barrier for holes is the channel's valence edge less the insulator's, and that for electrons is the insulator's conduction edge less the channel's. By our own rule, the glass's valence edge passes over one filled level for every 20 anions, which in oxides usually puts it 0.2 to 0.7 eV under the highest, and with nitrogen can put it further. Its conduction edge passes over up to as many empty levels that are spread over fewer than ten atoms.", "run_times": ["r²SCAN and HSE06 on the channel's crystal in our DFT code (8 atoms): 26 s on 16 vCPUs (Intel Xeon).", "melt, quench and vibrations of the glass with PET-MAD, 6 runs (107 atoms): 1,385 to 3,462 s each on 4 vCPUs (AMD EPYC, Intel Xeon).", "r²SCAN relaxation of the glass in our DFT code, 6 runs (107 atoms): 176 to 462 s each on 16 vCPUs (AMD EPYC, Intel Xeon).", "levels of the glass in our DFT code, once with HSE06 and twice with dielectric-dependent PBE0, 6 runs (107 atoms): 370 to 725 s each on 16 vCPUs (AMD EPYC, Intel Xeon).", "melt and quench of the insulator on the channel with PET-MAD, 10 runs (218 atoms): 1,037 to 1,689 s each on 16 vCPUs (AMD EPYC).", "r²SCAN relaxation of the stack in our DFT code, 10 runs (218 atoms): 164 to 442 s each on 16 vCPUs (Intel Xeon)."]}